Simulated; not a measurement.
{"series": "Loss of H from AlHₙBr₃₋ₙ as a radical, in the gas", "what_changes": "the number of H ligands, n", "about": "These values are gathered from the members' own records, and the series may have further members that aren't given here. A pair of members is compared in the methods that have both. The methods disagree on it if two put it in opposite orders, each by more than any stated margin, and it's otherwise too close to tell if one is within that margin. Signs are counted likewise. A percentage is null where the mean size is within the margin. Agreement between methods doesn't show that they're right.", "quantities": [{"quantity": "the reaction's enthalpy at 298 K, in kJ/mol", "methods_and_checks": ["Single points, in Gaussian bases, on PBE0-D3(BJ) structures, with shared vibrational and spin–orbit terms. CCSD(T) is in a triple-zeta basis, with MP2's correction to quadruple zeta. A member may never have been made. The check that follows covers only the members that are marked as within it. On 36 measured main-group bond enthalpies (nearly all to H, halogens or alkyls, and none of them to Ga or In), ωB97M-V is off by a mean of 10 kJ/mol (3.1%), and passes the marks that were set beforehand."], "members": [{"member": "AlHBr2", "ωB97M-V": 348.7, "PBE0-D3(BJ)": 323.6, "r²SCAN-D4": 327.0, "ωB97M(2)": 345.3, "CCSD(T)": 347.2}, {"member": "AlH2Br", "ωB97M-V": 353.1, "PBE0-D3(BJ)": 327.4, "r²SCAN-D4": 330.9, "ωB97M(2)": 350.1, "CCSD(T)": 350.3}, {"member": "AlH3", "ωB97M-V": 359.7, "PBE0-D3(BJ)": 333.3, "r²SCAN-D4": 337.1, "ωB97M(2)": 356.1, "CCSD(T)": 354.6}], "agreement": {"margin": 4.0, "all methods": {"on_each_member's_sign": {"agree": 3, "disagree": 0}, "on_each_pair's_order": {"agree": 2, "disagree": 0, "too_close_to_tell": 1}}, "PBE0-D3(BJ) against ωB97M-V": {"on_each_member's_sign": {"agree": 3, "disagree": 0}, "on_each_pair's_order": {"agree": 2, "disagree": 0, "too_close_to_tell": 1}, "mean_difference": -25.7, "mean_absolute_difference_as_percent_of_the_mean_size": 7.3, "mean_absolute_difference_in_changes_between_members_as_percent_of_their_mean_size": 11.8}, "r²SCAN-D4 against ωB97M-V": {"on_each_member's_sign": {"agree": 3, "disagree": 0}, "on_each_pair's_order": {"agree": 2, "disagree": 0, "too_close_to_tell": 1}, "mean_difference": -22.2, "mean_absolute_difference_as_percent_of_the_mean_size": 6.3, "mean_absolute_difference_in_changes_between_members_as_percent_of_their_mean_size": 8.2}, "ωB97M(2) against ωB97M-V": {"on_each_member's_sign": {"agree": 3, "disagree": 0}, "on_each_pair's_order": {"agree": 3, "disagree": 0}, "mean_difference": -3.33, "mean_absolute_difference_as_percent_of_the_mean_size": 0.9, "mean_absolute_difference_in_changes_between_members_as_percent_of_their_mean_size": 5.5}, "CCSD(T) against ωB97M-V": {"on_each_member's_sign": {"agree": 3, "disagree": 0}, "on_each_pair's_order": {"agree": 2, "disagree": 0, "too_close_to_tell": 1}, "mean_difference": -3.13, "mean_absolute_difference_as_percent_of_the_mean_size": 0.9, "mean_absolute_difference_in_changes_between_members_as_percent_of_their_mean_size": 32.7}}}, {"quantity": "the length of the bond that breaks, in Å", "methods_and_checks": ["Relaxed in PBE0-D3(BJ), in the DFT code. On 33 measured gas-phase bond lengths, PBE0-D3(BJ) is off by a mean of 0.009 Å (0.5%), and passes the marks that were set beforehand."], "members": [{"member": "AlHBr2", "PBE0-D3(BJ)": 1.564}, {"member": "AlH2Br", "PBE0-D3(BJ)": 1.574}, {"member": "AlH3", "PBE0-D3(BJ)": 1.584}]}]}